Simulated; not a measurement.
{"film": "amorphous In–Ga–Zn oxide (In:Ga:Zn = 3:2:1)", "defect": "one H in an oxygen vacancy", "method": "Plane-wave PAW DFT in VASP 6.6.1, with the potentials In_d, Ga_d_GW, Zn, O and H, at 450 eV, in a periodic amorphous cell of about 72 metal atoms, made self-consistent at the one k-point (¼, ¼, ¼). Each run begins with a rough one in PBEsol, which in a charged cell gives a BRMIX warning, as it starts from neutral atoms. Every run is a single point at a structure that r²SCAN relaxed in our DFT code, in a cell that a learned potential had quenched. A defect's structure is a minimum from a search about one site. It needn't be the lowest there, nor its charge the stable one. The cell has one defect for about 100 O, and a uniform background cancels any charge. Its O are matched to the perfect film's by the least movement, which also names any vacant site, and a distance from the defect is from the nearest of that site and its H. r²SCAN and LAK are meta-GGAs, and HSE06 is a screened hybrid. A shift is a core electron's binding energy, as XPS sees it, less its element's mean in the perfect cell. An initial-state shift has no hole, and is that of the depth of r²SCAN's 1s level, for the metals too. A shift with the hole comes from the cost in total energy of taking an electron from one atom's O 1s, In 3d, Ga 2p or Zn 2p shell and out of the cell, while the valence electrons relax, without spin, and the atoms and the other core electrons are held. That cost less the 1s level's depth is set against its mean over eight O, or two atoms of that metal, drawn at random from the perfect cell, and the difference is added to the initial-state shift. A defect's cell is aligned with the perfect one on the levels of the half of the atoms that lie furthest from the defect. The atoms described are any hydroxyl's O, the nearest metal to any H on metal and, where electrons are trapped, the nearby metal or pair of metals whose spheres gain most s electrons in r²SCAN. Beside an H, those must also match the metals that hold the electrons in our DFT code. If that leaves no O or no metal, the most changed one is added, which is that within 4 Å whose 1s level the defect moves most, up or down. In, Ga and Zn count as bonded to O within 2.65, 2.35 and 2.5 Å, and to H within 2.45, 2.2 and 2.25, and H to O within 1.3.", "film's_making": "The film is modelled by 8 cubic, periodic and stoichiometric cells of 174 atoms, with no surface and no hydrogen of their own. A learned potential cooled each from a melt, at 10 K/ps from 1,900 to 700 K, at no pressure. r²SCAN relaxed the cells to zero pressure, though a cube keeps a shear stress of about 1 GPa, and aged them: it put a vacancy (neutral, and +2) or a proton at each O, or a hydride beside each metal atom, relaxed, undid that and relaxed again, and kept any form that was over 0.04 eV lower with no O–O or metal–metal bond. A wider search can still find lower ones. A sputtered or ALD film isn't made so, and its structure may differ.", "known_errors": "An initial-state shift can have the wrong sign beside a defect: in our first 450 or so defects, r²SCAN's hole added 0.4 to 1.0 eV at a hydroxyl, and took 0.3 to 1.0 eV from a metal with trapped electrons, 0.2 ± 0.1 from a hydride's metal and 0.1 ± 0.2 from an O beside a vacancy. Beside a charged defect that was alone, with no free carriers, the shifts would be roughly 0.2 eV higher for each positive charge and lower for each negative one, which can be 100% of them, and that isn't added. The few drawn atoms leave the zero of the shifts with a hole unsure by about 0.04 eV, or 8% of a shift of 0.5 eV. In five defects' cells, a cutoff of 600 eV or four k-points moved r²SCAN's shifts by at most 0.01 eV, or 2% of their mean size. Between gases, such shifts were within about 5% of those of PySCF with all electrons, though each metal had only two or three gases. No larger cell was tried, and no second code has repeated a film.", "lab_check": "Against hydroxyls' measured O 1s shifts in eight crystalline hydroxides and oxyhydroxides, r²SCAN's were 14% (0.16 eV) off on average, mostly too small, which passes our bar of 25%. LAK's and HSE06's were 12% off. In amorphous InGaZnO₄, ZnGa₂O₄ and ZnAl₂O₄, seven separations of O 1s from a metal's line, less the same in that metal's own oxide, were 92% (0.23 eV) off in r²SCAN, which misses that bar, though the sources themselves scatter by 0.1 to 0.3 eV. The shifts of metal–metal bonds in GaSe and InSe had the right sign and were 33% too small, but are too few for a test. No shift at a vacancy or a hydride was checked.", "series": "XPS shifts: single H atoms in oxygen vacancies in amorphous In–Ga–Zn oxide (In:Ga:Zn = 3:2:1)", "cell": {"name": "cell 4, site 78", "atoms_with_no_defect": "In36 Ga24 Zn12 O102", "side_Å": 13.03, "film's_density_g/cm³": 6.15}, "charge": "−1", "hydrogen_is": "H on metal", "metals_about_the_vacant_site_in_the_perfect_film": "InGa2Zn", "atoms_within_4_Å_of_the_defect_or_described_below,_by_their_numbers_in_this_cell,_xyz_in_Å": "the vacant site: -0.48 0.18 0.00; H 173: 0.00 0.00 0.00; Ga 53: 0.91 0.78 1.01; Ga 51: -1.42 2.07 -0.62; In 27: 0.67 -0.11 -2.16; O 148: -1.15 0.83 -2.08; O 83: -0.34 2.33 0.92; O 134: 0.25 -2.08 -1.17; O 157: 2.13 -1.12 0.90; Ga 55: 0.85 -2.44 0.58; O 72: 0.54 0.15 2.72; O 125: -3.08 1.39 -0.35; O 86: 2.52 1.62 0.59; Zn 62: -0.92 -1.12 2.84; O 112: -0.32 -2.67 1.96; Zn 64: -3.28 0.22 -1.89; O 76: 2.63 -0.77 -2.03; Ga 44: -1.37 -2.67 -1.78; O 77: -2.68 -0.47 2.73; In 30: 2.06 2.47 -1.69; O 97: -2.85 -1.64 -2.08; In 15: 3.71 -0.07 -0.33; O 88: -1.09 3.38 -1.91; Zn 66: -1.28 2.79 2.65", "about_this_form": ["In r²SCAN this form's highest filled level lies over the conduction edge or within 0.3 eV of it, so in a larger cell the band may take its electrons.", "Its H is bonded as at charge +1, and metals nearby trap the two further electrons. Except in Ga-rich films with no In, such forms nearly always lie over their site's form at +1 in HSE06, even with the Fermi level at the conduction edge.", "The film doesn't go back once this defect is undone, so its changes include a lasting rearrangement."], "atoms": [{"line": "O 1s of atom 148", "is": "the most changed O within 4 Å", "neighbours_(and_how_many_O_each_metal_has)": "Ga at 1.93 Å (4 O), In at 2.04 Å (4 O), In at 2.22 Å (5 O), Zn at 2.23 Å (5 O)", "from_the_defect_Å": 2.28, "in_the_perfect_film": "Ga at 2.02 Å (5 O), In at 2.12 Å (6 O), In at 2.22 Å (6 O), In at 2.25 Å (5 O)", "moved_from_there_Å": 1.62, "initial-state_shift_in_r²SCAN_eV": -0.21, "of_which_the_change_from_the_perfect_film_eV": -0.75, "shift_with_the_hole_eV": {"r²SCAN": -0.47, "LAK": -0.55, "HSE06": -0.5}}, {"line": "Ga 2p of atom 53", "is": "the nearest metal to an H on metal", "neighbours": "O at 1.85, 1.87, 1.99 and 2.26 Å; H at 1.57 Å; nearest metal Ga at 3.12 Å", "from_the_defect_Å": 1.57, "in_the_perfect_film": "O at 1.86, 1.87, 1.88, 2.04 and 2.05 Å; nearest metal Zn at 2.81 Å", "moved_from_there_Å": 0.17, "initial-state_shift_in_r²SCAN_eV": 0.17, "of_which_the_change_from_the_perfect_film_eV": 0.1, "shift_with_the_hole_eV": {"r²SCAN": -0.06, "LAK": -0.03, "HSE06": -0.09}}, {"line": "In 3d of atom 30", "is": "a metal with a share of the trapped electrons", "neighbours": "O at 2.16, 2.21 and 2.48 Å; nearest metal In at 2.97 Å", "from_the_defect_Å": 3.63, "in_the_perfect_film": "O at 2.08, 2.13, 2.14, 2.25 and 2.43 Å; nearest metal Ga at 3.12 Å", "moved_from_there_Å": 0.21, "s_electrons_gained_in_r²SCAN": 0.26, "initial-state_shift_in_r²SCAN_eV": 0.52, "of_which_the_change_from_the_perfect_film_eV": -0.31, "shift_with_the_hole_eV": {"r²SCAN": -0.07, "LAK": -0.06, "HSE06": -0.08}}, {"line": "In 3d of atom 27", "is": "a metal with a share of the trapped electrons", "neighbours": "O at 2.04, 2.08, 2.18 and 2.24 Å; H at 2.27 Å; nearest metal In at 2.97 Å", "from_the_defect_Å": 2.27, "in_the_perfect_film": "O at 2.12, 2.12, 2.14, 2.17, 2.22 and 2.23 Å; nearest metal Ga at 2.86 Å", "moved_from_there_Å": 0.7, "s_electrons_gained_in_r²SCAN": 0.07, "initial-state_shift_in_r²SCAN_eV": 0.32, "of_which_the_change_from_the_perfect_film_eV": 0.35, "shift_with_the_hole_eV": {"r²SCAN": -0.13, "LAK": -0.2, "HSE06": -0.14}}], "other_atoms_within_4_Å": {"columns": "the atom (and its neighbours), its distance from the defect in Å, its initial-state shift in r²SCAN, and the change in that from the perfect film, in eV", "rows": ["Ga 51 (4 O, was 5 O) 2.20 0.09 -0.02", "O 83 (InGa2Zn) 2.34 0.69 0.61", "O 134 (InGa2) 2.40 0.40 0.10", "O 157 (In2Ga2) 2.57 0.26 -0.18", "Ga 55 (4 O) 2.65 -0.11 0.09", "O 72 (InGaZn, was InGaZn2) 2.78 0.35 0.06", "O 125 (InGaZn) 2.89 -0.60 -0.23", "O 86 (In2GaZn) 3.06 0.13 -0.28", "Zn 62 (4 O) 3.15 0.10 0.15", "O 112 (InGaZn) 3.33 -0.39 -0.02", "Zn 64 (5 O, was 4 O) 3.38 -0.55 -0.76", "O 76 (In2Ga) 3.41 0.08 0.20", "Ga 44 (4 O) 3.48 -0.17 -0.09", "O 77 (In2Zn) 3.57 -0.12 0.09", "O 97 (InGaZn) 3.64 -0.46 -0.28", "In 15 (6 O, was 7 O) 3.73 0.01 -0.25", "O 88 (In2Ga, was In2Ga2) 3.78 0.01 -0.11", "Zn 66 (4 O, was 5 O) 3.80 0.53 0.40"]}, "initial-state_shifts_in_r²SCAN_of_the_cell's_101_O": {"mean_change_from_the_perfect_film_of_the_12_within_4_Å_eV": -0.07, "greatest_eV": {"here": 0.75, "at_the_same_sites_in_the_perfect_film": 0.91}, "number_over_+0.8_eV": {"here": 0, "at_the_same_sites_in_the_perfect_film": 1}}, "rough_addition_to_the_shifts_beside_the_defect_if_it_were_alone,_with_no_background_or_free_carriers,_as_a_point_charge_in_the_film's_calculated_static_permittivity_eV": -0.19, "mean_seconds_for_one_hole_on_16_vCPUs,_with_the_last_two_starting_from_r²SCAN's_orbitals": {"the start in PBEsol": 329, "r²SCAN": 446, "LAK": 546, "HSE06": 3174}, "run_times": ["r²SCAN ground state, with core levels and field gradients, in VASP, 2 runs (174 atoms): 548 to 604 s each on 16 vCPUs (AMD EPYC, Intel Xeon).", "single points with a core hole in r²SCAN, then LAK, then HSE06, in VASP, 4 runs (174 atoms): 2,993 to 5,846 s each on 16 vCPUs (AMD EPYC, Intel Xeon).", "LAK ground state, with core levels and field gradients, in VASP (174 atoms): 746 s on 16 vCPUs (Intel Xeon).", "HSE06 ground state, with core levels and field gradients, in VASP (174 atoms): 2,779 s on 16 vCPUs (AMD EPYC)."]}